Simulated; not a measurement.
{"formula": "Sr2VO4", "space_group": "P2_1/c", "property": "dielectric response", "method": {"name": "r²SCAN+U (U = 1 eV on V) finite displacements for the vibrations and the Born charges, by forces and Berry phases, and HSE06 perturbation theory for the electronic permittivity, at 0 K, in its magnetic order", "program": "dft", "known_error": "In our tests of this method on magnetic insulators in which HSE06 gave a value, most of them with a U, the electronic permittivity was typically 5% from the measured one (12 crystals, whose mean errors reached 10%), and the static one typically 7% (15, many measured at room temperature, whose mean errors reached 21%)."}, "notes": ["Perturbation theory here doesn't take r²SCAN with spin, so the electronic permittivity is HSE06's, on the same structure.", "The indices and the reflectance, at normal incidence, hold well below the gap and above the vibrations, and the polarisability is by Clausius and Mossotti's relation. A single permittivity is a mean over directions, and the single index and the reflectance follow from the mean electronic permittivity. The principal indices are listed lowest first, and the birefringence is their spread.", "Tensors have x along a and y in the plane of a and b, and a Born tensor is that of the atom at its site's listed position, with a row for each direction of the field. An element's sites are numbered in the structure's order.", "The listed frequencies are harmonic, at Γ and transverse, with each degenerate set given once. Stability away from Γ wasn't calculated.", "The remaining notes are on the crystal's structure and ground state.", "r²SCAN+U can choose the wrong magnetic order, or give one to a crystal that really has none.", "A U can give moments to a compound with one d electron that really has none, as it does the metal SrVO₃, and VO₂, whose ions really pair."], "caution": "Some of these results are doubtful; see the notes after them.", "values": {"static_permittivity": 14.5, "electronic_permittivity": 3.51, "ionic_permittivity": 10.9, "refractive_index": 1.87, "principal_refractive_indices": [1.834, 1.891, 1.892], "birefringence": 0.057, "reflectance_below_the_gap": 0.092, "electronic_polarisability_Å3_per_formula_unit": 11.5, "static_permittivity_tensor": [[13.3, 0, -0.4], [0, 15.0, 0], [-0.4, 0, 15.1]], "electronic_permittivity_tensor": [[3.56, 0, 0.06], [0, 3.57, 0], [0.06, 0, 3.38]], "born_charges_e": [{"site": "Sr1", "mean": 2.69, "tensor": [[2.8, -0.21, -0.13], [0.19, 2.37, 0.04], [0.17, -0.2, 2.91]]}, {"site": "Sr2", "mean": 2.53, "tensor": [[2.45, 0.08, 0.15], [0.02, 2.93, 0.03], [-0.1, 0.12, 2.19]]}, {"site": "V", "mean": 3.62, "tensor": [[3.93, -0.21, 0.22], [-0.15, 3.9, -0.09], [0.25, 0, 3.03]]}, {"site": "O1", "mean": -2.22, "tensor": [[-2.99, -0.67, 0.34], [-0.79, -2.06, 0.3], [0.46, 0.33, -1.61]]}, {"site": "O2", "mean": -2.2, "tensor": [[-1.53, 0.27, 0.05], [0.49, -3.59, 0.26], [-0.01, 0.31, -1.47]]}, {"site": "O3", "mean": -2.16, "tensor": [[-1.74, 0.13, 0.26], [0.13, -1.97, -0.62], [0.26, -0.72, -2.78]]}, {"site": "O4", "mean": -2.26, "tensor": [[-2.92, 0.1, -0.88], [0.05, -1.59, 0.22], [-1.02, -0.03, -2.26]]}], "infrared_active_frequencies_cm-1": [71, 76, 92, 99, 120, 125, 132, 138, 140, 153, 160, 168, 176, 179, 183, 197, 203, 210, 212, 235, 238, 263, 266, 297, 306, 326, 331, 344, 361, 363, 382, 629, 636, 645, 689, 711, 722, 778, 784], "permittivity_that_each_adds": [0.06, 0.03, 0.66, 0.04, 1.65, 0.16, 0.09, 0.01, 0.22, 0.44, 0.7, 1.03, 0.35, 0.94, 1.0, 0.09, 0.99, 0.18, 0.04, 0.02, 0.07, 0.0, 0.06, 0.31, 0.14, 0.11, 0.01, 0.01, 0.13, 0.15, 0.02, 0.33, 0.08, 0.42, 0.27, 0.04, 0.03, 0.04, 0.01], "other_optical_frequencies_cm-1": [73, 86, 88, 90, 105, 107, 110, 115, 127, 127, 133, 142, 161, 173, 179, 187, 193, 198, 201, 208, 213, 229, 238, 245, 266, 284, 322, 328, 343, 355, 368, 376, 381, 382, 601, 638, 651, 663, 713, 739, 770, 770], "highest_polar_longitudinal_frequency_cm-1": 836}, "measured": ["Measured on Sr2VO4 (tetragonal K2NiF4-type, I4/mmm): electronic permittivity 5.93 (ceramic, 13 K, infrared reflectivity).", "Measured on Sr2VO4 (I4/mmm): highest zone-centre phonon 605 cm⁻¹ (polycrystal, 280 K, Lorentz fit to infrared reflectivity).", "Measured on Sr2VO4 (tetragonal K2NiF4-type, I4/mmm): highest zone-centre phonon 612 cm⁻¹ (ceramic, 13 K, infrared reflectivity)."], "structure": {"cell": {"a": 5.978, "b": 7.307, "c": 10.887, "beta": 116.88}, "sites": [["Sr", "4e", 0.012, 0.0061, 0.2996], ["Sr", "4e", 0.2965, 0.6536, 0.568], ["V", "4e", 0.3513, 0.218, 0.5835], ["O", "4e", 0.1404, 0.1641, 0.1332], ["O", "4e", 0.2694, 0.5148, 0.0719], ["O", "4e", 0.2783, 0.1619, 0.9249], ["O", "4e", 0.3159, 0.7398, 0.814]], "relaxed_in": "r²SCAN+U (U = 1 eV on V)", "starting_structure": "a guess, made by putting other elements into another crystal's structure, and relaxing or resizing it with learned potentials"}, "ground_state": {"method": "r²SCAN+U", "program": "dft", "energy_above_hull_meV_per_atom": 20, "magnetic_order": "antiferromagnetic", "kind_of_order_is_decided_in_this_method": false}, "notes_on_the_results": {"notes": ["Of the 10.9 that the ions add to the mean permittivity, 1.65 comes from the vibration at 120 cm⁻¹ (kinetic energy 62% Sr and 31% O), 1.03 from that at 168 cm⁻¹ (67% O and 28% Sr) and 1.00 from that at 183 cm⁻¹ (53% O and 37% Sr). The lowest vibration that adds 0.1 or more is at 92 cm⁻¹ (79% Sr and 20% O), and adds 0.66. The polar vibrations' mean frequency, weighted by what each adds and taken over inverse squares, is 160 cm⁻¹.", "The lowest optical vibration's kinetic energy is 68% Sr and 23% O, and the highest one's 93% O.", "Where the gap without exact exchange is narrow or closed, as it is here, HSE06's electronic permittivity can be far off.", "The structure's symmetry forbids piezoelectricity.", "For comparison, the crystal was relaxed again and calculated wholly in PBEsol, with a U of 2.4 eV on V. Its volume there is 1.8% smaller. Its gap on the k-mesh is then 1.23 eV. That gives a mean electronic permittivity of 4.11 and a static one of 15.8, with the lowest vibration at 72 cm⁻¹. That relaxation, and any run in PBEsol with phonons or Berry phases, count in this record's times, but not in its values.", "The remaining notes are on the crystal's structure and ground state.", "Another structure of this formula, a measured one (COD 1008477) in space group I4/mmm, lies 20 meV per atom below the crystal.", "The magnetic order is undecided, since the lowest states are too close to rank with confidence.", "The gap depends on the order: in r²SCAN+U and on the same k-points, another state, with a net moment of 1.0 μB per formula unit, has a gap that is 0.17 eV narrower."]}, "run_times": {"this_property": ["r²SCAN+U finite-difference Γ-point phonons with their ground state (28 atoms, 72 k-points, spin-polarised): 74 min on 16 vCPUs (Intel Xeon).", "r²SCAN+U single point with Berry-phase polarisation, 43 runs (28 atoms, 140 k-points, spin-polarised): 77 s to 5.0 min each on 16 vCPUs, summing to 1.8 h.", "HSE06 single point (28 atoms, 24 k-points, spin-polarised): 12 min on 16 vCPUs (Intel Xeon).", "HSE06 DFPT permittivity and Born charges with their ground state (28 atoms, 24 k-points, further k-points of its own for the field's response, spin-polarised): 10 min on 32 vCPUs (AMD EPYC).", "PBEsol+U single point, 2 runs (28 atoms, 24 k-points, spin-polarised): 50 to 60 s each on 4 vCPUs (Intel Xeon).", "PBEsol+U single point (28 atoms, 90 k-points, spin-polarised): 31 s on 16 vCPUs (Intel Xeon).", "PBEsol+U search for the lowest filling of the orbitals (28 atoms, 6 k-points, spin-polarised, light settings): 3.5 min on 4 vCPUs (Intel Xeon).", "PBEsol+U relaxation (28 atoms, 24 k-points, spin-polarised, 6 steps): 47 s on 16 vCPUs (Intel Xeon).", "PBEsol+U single point with band energies, 3 runs (28 atoms, 90 k-points, spin-polarised): from 49 s (bands at 23 k-points) to 2.3 min (bands at 82 k-points) on 16 vCPUs (Intel Xeon), summing to 4.1 min.", "PBEsol+U DFPT Γ-point phonons, permittivity and Born charges with their ground state (28 atoms, 72 k-points, further k-points of its own for the field's response, spin-polarised): 19 min on 16 vCPUs (Intel Xeon).", "Together these used 64 vCPU-hours."]}}